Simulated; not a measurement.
{"case": "Sn in place of Al or Ga at the interface of AlN on GaN(0001)", "method": "The results below are calculated by density functional theory, and not measured. Each follows the name of its functional. The learned potential PET-MAD relaxed 71 starting structures. From its lowest and displacements of the best, r²SCAN in our DFT code (PAW, 500 eV, Gaussian smearing of 0.1 eV) relaxed 18 to 0.02 eV/Å on a shifted 4×4 k-mesh, and gave the listed sites' values on 10×10. The cell keeps the clean superlattice's size. HSE06, also in our DFT code, ran on the whole cell at r²SCAN's structures. Its value is its difference from r²SCAN on 4×4, added to r²SCAN's. Taking that on 3×3 instead moves the energies and shifts that are given by up to 0.01 eV. Band edges are the bulk crystal's in the same functional, placed in the cell by the potential at its atoms. For the lower density, only each region's lowest site, and any undistorted rival of a distorted one, were relaxed again by r²SCAN in a wider cell, with spin where they had it and values on 4×4. The meshes leave a change of under about 0.03 eV between the densities unresolved. A site has spin only where a moment is given. Nothing has spin–orbit coupling.", "check_against_measurements": "Eight partition energies, of B, P and As between Si or Ge and SiGe and of Be and Zn at junctions on GaAs and InP, were compared with values worked out from measured concentrations, after scaling to the measured alloy where that differed. r²SCAN had the preferred side right in all eight and missed them by 0.05 eV (root mean square), and HSE06 by 0.07 eV, against 0.12 eV for guessing no preference. Arsenic was tested only against Ge, and the values on Si are means over two ordered alloys, of which that with 25% Ge gave P no preference. No measurement tested the segregation energies to the interface itself, the shifts, the offsets, any interstitial, any other dopant or host, or any other sort of junction.", "numerical_checks": "In 13 cases at such junctions, r²SCAN single points in VASP came within 0.02 eV of our DFT code's for one segregation energy each and any shift, and a finer k-mesh moved those by up to 0.02 eV. A longer search found no lower site for that energy. In eight more, with Li, Na, Cu, Br, Tl, Pb, Sc and Cd, r²SCAN in VASP came within 0.03 eV.", "limits": "This is one ordered interface at 0 K, with one dopant atom in each cell. It has no steps, dislocations, vacancies, clusters or second phases, which can dominate a real sample, and nothing tests whether so much of the dopant would dissolve.", "interface": "Calculated figures here are r²SCAN's, unless another method is named. The cell is a coherent (0001) superlattice of 23 Å of GaN and 22 Å of AlN, in the wurtzite structure, at r²SCAN's lattice constant of GaN (a = 3.183 Å). The AlN is stretched by 2.4% in the plane. The two interfaces have opposite polarisation charges, and the doped one, in the cell's middle, has the AlN on the Ga-polar face. In the clean cell no carriers screen those charges, so an electron's energy changes by −0.52 eV/nm upwards through the GaN and by +0.58 through the AlN. These fields depend on the layers' thicknesses, and a dopant's carriers can screen them. The atoms and the period were relaxed in r²SCAN from the ideal lattice's sites. No intermixed or stepped interface was tried, and there are no dislocations.", "definitions": "The segregation energy is that of the cell with Sn on the lowest site found at the interface, less that with it on the lowest found in one side's interior, both in place of Al or Ga. It is negative where the dopant prefers the interface, which reaches from about 3.8 Å under the boundary to 2.5 Å over it. The boundary is the height at which GaN, below, meets AlN. The energies in sites count from that lowest site at the interface. Every cell is neutral and has one dopant, so in an interior too the dopants form a sheet. Its carriers can pass to the other side, 1 to 2 nm away, so that reference isn't a bulk crystal's at a set Fermi level. The shift is the rise that the dopant gives to the bands of AlN against those of GaN, from the electrostatic potential at each side's deep atoms, followed along its slope to the boundary. Only one of the cell's two interfaces is doped. An offset is the edge of AlN less that of GaN. Sites that replace different atoms are compared at the chemical potentials that the crystals GaN and AlN set. It wasn't tried in place of N or as an interstitial, where it may lie lower.", "warnings": ["Some of these results are doubtful; see the notes after them."], "dopant_density_in_1e14_per_cm2": 2.85, "segregation_energy_eV": {"from the interior of GaN": {"r2SCAN": 0.15, "HSE06": 0.12}, "from the interior of AlN": {"r2SCAN": -0.27, "HSE06": -0.28}}, "band_offset_shift_eV": {"r2SCAN": null, "HSE06": null}, "lowest_site_at_the_interface": {"relaxed_in": "r2SCAN", "place": "the third atomic layer of GaN", "sort": "in place of Ga", "height_over_the_boundary_A": -3.5, "neighbours": "4 N at 2.07 to 2.12 Å", "replaces_atom": 61}, "partition_energy_eV": {"inside AlN less inside GaN": {"r2SCAN": 0.41, "HSE06": 0.4}}, "band_offsets_eV": {"r2SCAN": {"clean": {"valence": -0.5, "conduction": 1.51}}, "HSE06": {"clean": {"valence": -0.48, "conduction": 1.39}}}, "at_a_lower_density_in_r2SCAN": {"dopant_density_in_1e14_per_cm2": 0.71, "segregation_energy_eV": {"from the interior of GaN": 0.27, "from the interior of AlN": -0.11}, "band_offset_shift_eV": null, "neighbours_at_the_interface": "4 N at 2.05 to 2.08 Å"}, "sites": [{"relaxed_in": "r2SCAN", "place": "the interior of GaN", "sort": "in place of Ga", "height_over_the_boundary_A": -11.3, "neighbours": "4 N at 2.05 to 2.09 Å", "replaces_atom": 37, "counts_as_the_interface": false, "energy_eV": {"r2SCAN": -0.15, "HSE06": -0.12}}, {"relaxed_in": "r2SCAN", "place": "the fifth atomic layer of GaN", "sort": "in place of Ga", "height_over_the_boundary_A": -6.1, "neighbours": "4 N at 2.06 to 2.11 Å", "replaces_atom": 53, "counts_as_the_interface": false, "energy_eV": {"r2SCAN": -0.06}}, {"relaxed_in": "r2SCAN", "place": "the third atomic layer of GaN", "sort": "in place of Ga", "height_over_the_boundary_A": -3.5, "neighbours": "4 N at 2.07 to 2.12 Å", "replaces_atom": 61, "counts_as_the_interface": true, "energy_eV": {"r2SCAN": 0.0, "HSE06": 0.0}, "band_offset_shift_eV": {"r2SCAN": null, "HSE06": null}}, {"relaxed_in": "r2SCAN", "place": "the first atomic layer of GaN", "sort": "in place of Ga", "height_over_the_boundary_A": -1.0, "neighbours": "4 N at 2.07 to 2.16 Å", "replaces_atom": 69, "counts_as_the_interface": true, "energy_eV": {"r2SCAN": 0.17}, "band_offset_shift_eV": {"r2SCAN": null}}, {"relaxed_in": "r2SCAN", "place": "the second atomic layer of AlN", "sort": "in place of Al", "height_over_the_boundary_A": 1.5, "neighbours": "4 N at 2.09 to 2.15 Å", "replaces_atom": 77, "counts_as_the_interface": true, "energy_eV": {"r2SCAN": 0.26}, "band_offset_shift_eV": {"r2SCAN": null}}, {"relaxed_in": "r2SCAN", "place": "the interior of AlN", "sort": "in place of Al", "height_over_the_boundary_A": 11.4, "neighbours": "4 N at 2.09 to 2.14 Å", "replaces_atom": 109, "counts_as_the_interface": false, "energy_eV": {"r2SCAN": 0.27, "HSE06": 0.28}}], "change_in_an_electrons_potential_energy": {"about": "In r²SCAN, with the dopant on that lowest site: the median over the other atoms in slices of 4 Å, against the deep atoms of GaN.", "height_over_the_boundary_A": [-22, -18, -14, -10, -6, -2, 2, 5, 10, 14, 18, 21], "eV": [0.03, 0.04, 0.03, 0.0, -0.19, -0.28, -0.15, -0.12, -0.09, -0.05, -0.01, 0.02]}, "why_null": ["For r²SCAN's shift, HSE06's shift, the lower density's shift and a shift in sites: the doped cell has a partly filled band or bent bands, so that the shift depends on where it's read."], "structures": {"about": "Cartesian positions in Å, both relaxed in r²SCAN. The doped one has the lowest site at the interface, and began from PET-MAD's relaxed structure. Atoms count from 1.", "cell": [[6.3656, 0.0, 0.0], [-3.1828, 5.5127, 0.0], [0.0, 0.0, 45.472]], "boundary_z": 23.05, "clean": ["N 0.000 1.838 0.713", "N -1.592 4.595 0.713", "N 3.182 1.838 0.712", "N 1.591 4.595 0.713", "Ga 1.591 0.920 1.349", "Ga -0.001 3.676 1.349", "Ga 4.774 0.920 1.349", "Ga 3.182 3.676 1.349", "N 1.591 0.919 3.311", "N -0.001 3.676 3.312", "N 4.774 0.919 3.312", "N 3.182 3.676 3.312", "Ga -0.001 1.838 3.937", "Ga -1.592 4.595 3.937", "Ga 3.182 1.838 3.937", "Ga 1.591 4.594 3.937", "N -0.001 1.838 5.900", "N -1.592 4.594 5.900", "N 3.182 1.838 5.900", "N 1.591 4.594 5.900", "Ga 1.591 0.919 6.526", "Ga -0.001 3.676 6.526", "Ga 4.774 0.919 6.526", "Ga 3.182 3.676 6.526", "N 1.591 0.919 8.490", "N -0.001 3.676 8.490", "N 4.774 0.919 8.490", "N 3.182 3.676 8.490", "Ga -0.001 1.838 9.115", "Ga -1.592 4.594 9.115", "Ga 3.182 1.838 9.115", "Ga 1.591 4.594 9.115", "N -0.001 1.838 11.079", "N -1.592 4.594 11.079", "N 3.182 1.838 11.079", "N 1.591 4.594 11.079", "Ga 1.591 0.919 11.705", "Ga -0.001 3.676 11.705", "Ga 4.773 0.919 11.705", "Ga 3.182 3.676 11.705", "N 1.590 0.919 13.668", "N -0.001 3.676 13.668", "N 4.773 0.919 13.668", "N 3.182 3.676 13.668", "Ga -0.001 1.838 14.294", "Ga -1.593 4.594 14.294", "Ga 3.182 1.838 14.294", "Ga 1.590 4.594 14.294", "N -0.001 1.838 16.258", "N -1.593 4.594 16.258", "N 3.182 1.838 16.258", "N 1.590 4.594 16.258", "Ga 1.590 0.919 16.884", "Ga -0.001 3.675 16.884", "Ga 4.773 0.919 16.884", "Ga 3.181 3.675 16.884", "N 1.590 0.919 18.848", "N -0.001 3.675 18.848", "N 4.773 0.919 18.848", "N 3.181 3.675 18.848", "Ga -0.001 1.838 19.473", "Ga -1.593 4.594 19.473", "Ga 3.181 1.837 19.473", "Ga 1.590 4.594 19.473", "N -0.001 1.837 21.437", "N -1.593 4.594 21.437", "N 3.181 1.837 21.437", "N 1.590 4.594 21.437", "Ga 1.590 0.919 22.066", "Ga -0.001 3.675 22.065", "Ga 4.773 0.918 22.066", "Ga 3.181 3.675 22.066", "N 1.590 0.918 24.035", "N -0.002 3.675 24.034", "N 4.773 0.918 24.034", "N 3.181 3.675 24.034", "Al -0.002 1.837 24.591", "Al -1.593 4.594 24.591", "Al 3.181 1.837 24.591", "Al 1.590 4.594 24.591", "N -0.001 1.837 26.488", "N -1.593 4.593 26.489", "N 3.181 1.837 26.489", "N 1.590 4.593 26.488", "Al 1.590 0.918 27.055", "Al -0.001 3.675 27.055", "Al 4.773 0.918 27.055", "Al 3.182 3.675 27.055", "N 1.590 0.918 28.951", "N -0.001 3.675 28.951", "N 4.773 0.918 28.951", "N 3.182 3.675 28.951", "Al -0.001 1.837 29.517", "Al -1.592 4.594 29.517", "Al 3.182 1.837 29.517", "Al 1.590 4.594 29.517", "N -0.001 1.837 31.413", "N -1.592 4.594 31.413", "N 3.182 1.837 31.413", "N 1.590 4.594 31.413", "Al 1.591 0.919 31.979", "Al -0.001 3.675 31.979", "Al 4.773 0.919 31.979", "Al 3.182 3.675 31.978", "N 1.591 0.919 33.874", "N -0.001 3.675 33.874", "N 4.774 0.919 33.874", "N 3.182 3.675 33.874", "Al -0.001 1.838 34.440", "Al -1.592 4.594 34.440", "Al 3.182 1.838 34.440", "Al 1.591 4.594 34.440", "N -0.001 1.838 36.336", "N -1.592 4.594 36.336", "N 3.182 1.838 36.336", "N 1.591 4.594 36.336", "Al 1.591 0.919 36.902", "Al -0.001 3.676 36.902", "Al 4.774 0.919 36.902", "Al 3.182 3.676 36.902", "N 1.591 0.920 38.798", "N -0.001 3.676 38.798", "N 4.774 0.919 38.798", "N 3.182 3.676 38.798", "Al -0.001 1.838 39.364", "Al -1.592 4.595 39.364", "Al 3.182 1.838 39.364", "Al 1.591 4.595 39.364", "N -0.001 1.838 41.260", "N -1.592 4.595 41.260", "N 3.182 1.838 41.260", "N 1.591 4.595 41.260", "Al 1.591 0.919 41.826", "Al -0.001 3.676 41.826", "Al 4.774 0.919 41.826", "Al 3.182 3.676 41.826", "N 1.591 0.920 43.722", "N -0.001 3.676 43.722", "N 4.774 0.920 43.722", "N 3.182 3.676 43.722", "Al 0.000 1.838 44.286", "Al -1.592 4.595 44.286", "Al 3.182 1.838 44.286", "Al 1.591 4.595 44.287"], "doped": ["N -0.014 1.832 0.756", "N -1.605 4.589 0.756", "N 3.169 1.832 0.756", "N 1.578 4.589 0.756", "Ga 1.578 0.914 1.387", "Ga -0.014 3.670 1.387", "Ga 4.760 0.914 1.387", "Ga 3.169 3.670 1.387", "N 1.578 0.914 3.346", "N -0.014 3.670 3.346", "N 4.760 0.914 3.346", "N 3.169 3.670 3.346", "Ga -0.014 1.833 3.965", "Ga -1.605 4.589 3.965", "Ga 3.169 1.833 3.965", "Ga 1.578 4.589 3.965", "N -0.014 1.833 5.925", "N -1.605 4.589 5.926", "N 3.169 1.833 5.926", "N 1.578 4.589 5.926", "Ga 1.578 0.914 6.545", "Ga -0.014 3.670 6.545", "Ga 4.760 0.914 6.545", "Ga 3.169 3.670 6.546", "N 1.577 0.914 8.505", "N -0.014 3.670 8.505", "N 4.760 0.914 8.505", "N 3.169 3.670 8.507", "Ga -0.014 1.833 9.125", "Ga -1.605 4.590 9.125", "Ga 3.169 1.832 9.125", "Ga 1.577 4.590 9.125", "N -0.014 1.833 11.087", "N -1.604 4.590 11.086", "N 3.169 1.831 11.086", "N 1.576 4.590 11.086", "Ga 1.576 0.915 11.707", "Ga -0.014 3.670 11.707", "Ga 4.761 0.915 11.707", "Ga 3.169 3.671 11.699", "N 1.576 0.915 13.672", "N -0.014 3.669 13.672", "N 4.761 0.915 13.672", "N 3.169 3.671 13.656", "Ga -0.014 1.833 14.297", "Ga -1.611 4.587 14.282", "Ga 3.168 1.839 14.282", "Ga 1.582 4.586 14.281", "N -0.015 1.833 16.278", "N -1.615 4.584 16.245", "N 3.168 1.844 16.245", "N 1.587 4.584 16.244", "Ga 1.594 0.905 16.855", "Ga -0.014 3.691 16.855", "Ga 4.742 0.904 16.854", "Ga 3.168 3.671 16.900", "N 1.654 0.870 18.828", "N -0.015 3.762 18.826", "N 4.680 0.869 18.826", "N 3.168 3.671 18.887", "Sn -0.016 1.834 19.571", "Ga -1.611 4.587 19.542", "Ga 3.168 1.839 19.542", "Ga 1.582 4.587 19.542", "N -0.014 1.833 21.696", "N -1.602 4.591 21.521", "N 3.169 1.829 21.521", "N 1.574 4.591 21.520", "Ga 1.602 0.900 22.215", "Ga -0.014 3.699 22.214", "Ga 4.736 0.900 22.214", "Ga 3.169 3.670 22.168", "N 1.589 0.907 24.175", "N -0.014 3.684 24.174", "N 4.749 0.907 24.174", "N 3.169 3.670 24.146", "Al -0.014 1.833 24.702", "Al -1.608 4.588 24.727", "Al 3.169 1.835 24.727", "Al 1.579 4.588 24.727", "N -0.014 1.833 26.601", "N -1.609 4.587 26.616", "N 3.169 1.837 26.616", "N 1.581 4.587 26.616", "Al 1.575 0.915 27.171", "Al -0.014 3.668 27.171", "Al 4.762 0.915 27.171", "Al 3.169 3.670 27.182", "N 1.577 0.914 29.063", "N -0.014 3.669 29.063", "N 4.761 0.914 29.063", "N 3.169 3.670 29.070", "Al -0.014 1.833 29.626", "Al -1.605 4.589 29.625", "Al 3.169 1.832 29.625", "Al 1.577 4.589 29.625", "N -0.014 1.833 31.517", "N -1.605 4.589 31.516", "N 3.169 1.832 31.516", "N 1.577 4.589 31.516", "Al 1.578 0.914 32.077", "Al -0.014 3.670 32.077", "Al 4.760 0.914 32.077", "Al 3.169 3.670 32.076", "N 1.577 0.914 33.968", "N -0.014 3.670 33.968", "N 4.760 0.914 33.968", "N 3.169 3.670 33.968", "Al -0.014 1.833 34.529", "Al -1.605 4.589 34.529", "Al 3.169 1.833 34.529", "Al 1.578 4.589 34.529", "N -0.014 1.833 36.420", "N -1.605 4.589 36.420", "N 3.169 1.833 36.420", "N 1.578 4.589 36.420", "Al 1.578 0.914 36.980", "Al -0.014 3.670 36.980", "Al 4.760 0.914 36.980", "Al 3.169 3.670 36.981", "N 1.578 0.914 38.872", "N -0.014 3.670 38.872", "N 4.760 0.914 38.872", "N 3.169 3.670 38.872", "Al -0.014 1.832 39.432", "Al -1.605 4.589 39.432", "Al 3.169 1.832 39.432", "Al 1.578 4.589 39.432", "N -0.014 1.832 41.323", "N -1.605 4.589 41.323", "N 3.169 1.832 41.323", "N 1.578 4.589 41.323", "Al 1.578 0.914 41.884", "Al -0.014 3.670 41.884", "Al 4.760 0.914 41.884", "Al 3.169 3.670 41.884", "N 1.578 0.914 43.775", "N -0.014 3.670 43.775", "N 4.760 0.914 43.775", "N 3.169 3.670 43.775", "Al -0.014 1.832 44.334", "Al -1.605 4.589 44.334", "Al 3.169 1.832 44.334", "Al 1.578 4.589 44.334"]}, "notes_on_the_results": {"warnings": ["The clean cell has a built-in field, so its band edges are followed to the boundary, and in r²SCAN its offsets change by 0.11 eV for each Å by which that is placed differently.", "The cell's built-in field acts on any carriers that the dopant frees, so its values depend on the layers' thickness.", "In r²SCAN Sn lies lower inside GaN than on any site that was found at the interface.", "In r²SCAN the segregation energy from AlN changes by +0.16 eV at the lower density, so the main value isn't a lone dopant's."]}, "run_times": ["r²SCAN relaxation in our DFT code, 20 runs (144 atoms): 68 to 450 s each on 16 vCPUs (AMD EPYC).", "search of the dopant's sites with the learned potential PET-MAD (144 atoms): 137 s on 16 vCPUs (Intel Xeon).", "r²SCAN single point in our DFT code, 23 runs (4 to 144 atoms): 5 to 510 s each on 16 vCPUs (AMD EPYC).", "run in our DFT code that needed a larger machine (144 atoms): 594 s on 32 vCPUs (AMD EPYC).", "r²SCAN single point in our DFT code, 5 runs (144 to 576 atoms): 473 to 1,331 s each on 60 vCPUs (AMD EPYC, Intel Xeon).", "HSE06 single point in our DFT code, 7 runs (4 to 144 atoms): 8 to 205 s each on 16 vCPUs (AMD EPYC).", "HSE06 single point in our DFT code, 3 runs (144 atoms): 116 to 161 s each on 32 vCPUs (AMD EPYC).", "r²SCAN relaxation in our DFT code, 4 runs (576 atoms): 143 to 824 s each on 32 vCPUs (AMD EPYC).", "r²SCAN band edges of a bulk crystal in our DFT code, 4 runs (4 atoms): 4 to 8 s each on 16 vCPUs (AMD EPYC).", "HSE06 band edges of a bulk crystal in our DFT code, 2 runs (4 atoms): 8 to 10 s each on 16 vCPUs (AMD EPYC)."]}